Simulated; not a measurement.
{"formula": "LaPS", "space_group": "Pnma", "property": "Seebeck coefficient against doping and temperature", "of": {"carriers": "electrons"}, "method": {"name": "Boltzmann equation at a constant relaxation time, on HSE06's bands with spin–orbit coupling, as our own script fitted them to its levels and r²SCAN's", "program": "The DFT code and BoltzTraP2 26.3.1", "known_error": "In our tests on 16 doped crystals with gaps under 1 eV in r²SCAN, it missed 66 measured coefficients by 20 μV/K in the median, and nine in ten by under 70. Our checks add no k-points between the lines that a note describes, so a value can occasionally be off by several times what they show, above all where many bands cross near an edge, as in a supercell."}, "notes": ["Each mass is that of one parabolic band with as many electrons and the same conductivity or Seebeck coefficient. Those are of the electrons alone, and count the undoped crystal's own among them.", "The values without an axis are for grains of all orientations side by side.", "While one sign of carrier conducts, the coefficient depends on how the relaxation time changes with energy, and not on its length. The second set of values has scattering in proportion to the density of states, which in doped crystals missed measurements by more, nearly always falling short, and sometimes had the wrong sign.", "Doping only moves the Fermi level in the static crystal's bands, which is crude at 10²¹ per cm³. Phonon drag and polarons are left out, and whether the crystal can be so doped or so heated isn't calculated."], "caution": "Some of these results are doubtful; see the notes after them.", "values": {"net_doping_per_cm3": [1e+18, 1e+19, 1e+20, 1e+21], "seebeck_coefficient_microvolt_per_K": {"300 K": [-351, -167, -48, null], "600 K": [-440, -248, -90, null], "900 K": [-380, -299, -131, null]}, "seebeck_coefficient_with_scattering_by_density_of_states_microvolt_per_K": {"300 K": [-306, -128, -29, null], "600 K": [-393, -203, -55, null], "900 K": [-390, -248, -79, null]}, "seebeck_coefficient_by_axis_microvolt_per_K": {"a": {"300 K": [-353, -169, -48, null], "600 K": [-442, -250, -93, null], "900 K": [-342, -303, -140, null]}, "b": {"300 K": [-350, -166, -48, null], "600 K": [-441, -249, -92, null], "900 K": [-385, -300, -132, null]}, "c": {"300 K": [-351, -166, null, null], "600 K": [-438, -246, null, null], "900 K": [-423, -293, -118, null]}}, "conductivity_over_relaxation_time_1e18_per_ohm_m_s": {"300 K": [0.084, 0.83, 7.8, null], "600 K": [0.082, 0.81, 7.7, null], "900 K": [0.15, 0.8, 7.4, null]}, "conductivity_over_relaxation_time_by_axis_1e18_per_ohm_m_s": {"a": {"300 K": [0.086, 0.86, 8.2, null], "600 K": [0.085, 0.84, 8.1, null], "900 K": [0.16, 0.84, 8.0, null]}, "b": {"300 K": [0.093, 0.91, 8.7, null], "600 K": [0.09, 0.89, 8.5, null], "900 K": [0.17, 0.88, 8.3, null]}, "c": {"300 K": [0.073, 0.73, 6.6, null], "600 K": [0.071, 0.7, 6.4, null], "900 K": [0.12, 0.67, 6.0, null]}}, "undoped_seebeck_coefficient_microvolt_per_K": {"600 K": -488, "900 K": -340}, "undoped_seebeck_coefficient_with_scattering_by_density_of_states_microvolt_per_K": {"600 K": -620, "900 K": -420}, "undoped_seebeck_coefficient_by_axis_microvolt_per_K": {"a": {"600 K": -364, "900 K": -265}, "b": {"600 K": -521, "900 K": -350}, "c": {"600 K": -620, "900 K": -438}}, "undoped_conductivity_over_relaxation_time_1e18_per_ohm_m_s": {"600 K": 0.006, "900 K": 0.11}, "undoped_conductivity_over_relaxation_time_by_axis_1e18_per_ohm_m_s": {"a": {"600 K": 0.0069, "900 K": 0.12}, "b": {"600 K": 0.0065, "900 K": 0.12}, "c": {"600 K": 0.0048, "900 K": 0.083}}, "undoped_carriers_of_each_sign_per_cm3": {"600 K": 6.5e+16, "900 K": 1.2e+18}, "fermi_level_above_the_conduction_band_bottom_eV": {"300 K": [-0.04, 0.04, 0.23, null], "600 K": [-0.13, 0.0, 0.21, null], "900 K": [-0.21, -0.06, 0.19, null]}, "conductivity_mass_in_electron_masses": {"300 K": [0.34, 0.34, 0.36, null], "600 K": [0.35, 0.35, 0.37, null], "900 K": [0.36, 0.36, 0.38, null]}, "seebeck_mass_in_electron_masses": {"300 K": [0.33, 0.33, 0.34, null], "600 K": [0.33, 0.34, 0.34, null], "900 K": [0.34, 0.35, 0.36, null]}, "highest_power_factor_over_relaxation_time_1e10_W_per_m_K2_s": {"300 K": 2.4, "600 K": 8.0, "900 K": 18}, "doping_at_that_power_factor_per_cm3": {"300 K": 2e+19, "600 K": 4e+20, "900 K": 4e+20}, "seebeck_coefficient_at_that_power_factor_microvolt_per_K": {"300 K": -133, "600 K": -56, "900 K": -80}, "with_a_coefficient_of_at_least_100_microvolt_per_K": {"highest_power_factor_over_relaxation_time_1e10_W_per_m_K2_s": {"600 K": 6.7, "900 K": 13}, "doping_at_that_power_factor_per_cm3": {"600 K": 5e+19, "900 K": 2e+20}, "seebeck_coefficient_at_that_power_factor_microvolt_per_K": {"600 K": -132, "900 K": -101}}, "gap_of_these_bands_eV": 0.73}, "structure": {"cell": {"a": 5.737, "b": 5.636, "c": 17.342}, "sites": [["La", "4c", 0.0163, 0.25, 0.1374], ["La", "4c", 0.483, 0.25, 0.8504], ["P", "8d", 0.1879, 0.0497, 0.503], ["S", "4c", 0.0144, 0.25, 0.311], ["S", "4c", 0.4876, 0.25, 0.6801]], "relaxed_in": "r²SCAN", "starting_structure": "a calculated one from the Materials Project"}, "ground_state": {"method": "r²SCAN", "program": "dft", "energy_above_hull_meV_per_atom": 0, "magnetic_order": "none"}, "notes_on_the_results": {"notes": ["The bands are r²SCAN's, corrected by a fit to HSE06's own levels at 34 k-points. Near the edges the fit misses a point that is left out of it by about 4 meV, on average.", "The bands have a gap of 0.73 eV, against a gap of 0.49 eV in r²SCAN with spin–orbit coupling. HSE06 was made self-consistent on a thin k-mesh, which can widen a narrow gap by about 0.05 eV. HSE06 places f bands only roughly, so these results would be unreliable if the narrow f bands of La lay near a band edge, which this calculation doesn't tell.", "The sums count the calculated bands' states within 1.2 eV of the band edges, with BoltzTraP2's limit on the Fermi function's argument (fd._FD_XMAX) set to 60. For the second set, our script finds the mean squared velocity at each energy in bins of 0.005 meV, on up to eight randomly shifted k-meshes.", "BoltzTraP2 interpolated the bands from 432 k-points that symmetry leaves distinct, and misses further points near the edges by about 1 meV. The crystal's lattice planes lie up to 17.3 Å apart, so each k-point near a band edge was put on a line of 16 across the zone, at right angles to those planes. As a check, the sums were repeated with lines of half as many, and with a Fourier series that is smoother from one line to the next, each time with other random shifts. That changes the given tables of Seebeck coefficients and conductivities by 4% or less, with a coefficient's size taken as at least 86 μV/K and at most 500. Any that it changes by over 5%, or doesn't give, is null, as is an axis's coefficient wherever its conductivity is. So is any mass or power factor that rests on one, or itself changes by over 10%, or whose best doping isn't settled.", "The undoped crystal's own electrons and holes change the coefficient by 10 μV/K or more up to 10¹⁸ per cm³ at 900 K, and the second set's often at heavier doping and lower temperature too. Those values hang on the gap, and on giving electrons and holes the same relaxation time.", "The undoped values hang on the gap, and the coefficient above all on the assumption that electrons and holes have the same relaxation time. At 600 K they hold only for a perfect crystal, since a real one's defects can outnumber so few carriers. At 300 K so few carriers cross the gap that they aren't given.", "A Seebeck coefficient is also null where the Fermi level would lie over 0.5 eV beyond the gap, which wasn't calculated.", "The highest power factor is sought among the dopings of 10¹⁷ to 10²¹ per cm³ that give the coefficient the carriers' own sign, and leave the Fermi level within 0.5 eV of the gap. At 600 and 900 K it is still rising at one of those limits. At 600 and 900 K its coefficient is under 100 μV/K in size, so the carriers' own conduction of heat would leave a poor thermoelectric.", "The remaining notes are on the crystal's structure and ground state.", "Learned potentials relaxed some other structures of this formula and put them higher, and DFT didn't calculate them, so one may still be lower.", "In r²SCAN, a gap as narrow as this crystal's is often half the real one, or less."]}, "run_times": {"this_property": ["r²SCAN+SOC single point with band energies, 10 runs (24 atoms, 32 k-points): from 28 s (bands at 4 k-points) to 6.1 min (bands at 82 k-points) on 16 vCPUs, summing to 27 min.", "Gaussian-process model of a hybrid's correction to the bands, 3 runs: 1 to 2 s each on 4 vCPUs (AMD EPYC), summing to 4 s.", "HSE06+SOC single point with band energies, 4 runs (24 atoms, 9 k-points, light settings): from 2.2 min (bands at 6 k-points) to 3.1 min (bands at 9 k-points) on 32 vCPUs, summing to 11 min.", "BoltzTraP2, band interpolation and Boltzmann transport, 3 runs (24 atoms, 10 bands): from 9 s (234 irreducible k-points) to 21 s (432 irreducible k-points) on 4 vCPUs (Intel Xeon), summing to 42 s.", "Together these used 13 vCPU-hours."]}}